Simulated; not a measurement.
{"formula": "CaAu4Al", "space_group": "Cmcm", "property": "relaxed structure and formation energy", "method": {"name": "r²SCAN", "program": "dft", "known_error": "On alloys and other crystals with few anions or none in our tests, it missed measured formation enthalpies by 0.05 eV per atom and volumes by 1.5% on average. Its competing phases and elements may have used any of our builds. Put on one zero, their energies agreed within 0.13 meV per atom in nine of ten, but about one magnetic run in fifty ended in another state."}, "notes": ["A learned potential took the relaxation's first steps, and DFT finished it. No distortion of lower symmetry was looked for, except any that an order of spins or orbitals brings, so the crystal may be unstable against one.", "The values with spin–orbit coupling rest on a further run, with no atom moved. All the others leave it out.", "The hull is built from a list of measured and predicted phases of these elements, in the same method. Most of those were relaxed by a learned potential and then loosely by DFT, which in a few left the potential's cell as it was.", "In our tests the cohesive energies of 22 transition metals missed by 0.4 eV per atom on average, and a compound carries its elements' errors in proportion.", "The states at the Fermi level are averaged over about 0.1 eV.", "A label such as Au1 counts that element's sites, in the structure's order.", "The formation energy is relative to fcc Ca, fcc Au and fcc Al.", "Our list of phases has no other structure of this formula, so none was compared."], "values": {"formation_energy_eV_per_atom": -0.523, "energy_above_hull_meV_per_atom": 80, "cohesive_energy_eV_per_atom": 3.75, "band_gap_eV": 0.0, "states_at_fermi_level_per_eV_per_atom": 0.27, "unenhanced_sommerfeld_coefficient_mJ_per_K2_per_mol_of_atoms": 0.64, "density_g_per_cm3": 12.17, "volume_Å3_per_atom": 19.45, "magnetic_order": "none", "formation_energy_with_spin_orbit_eV_per_atom": -0.528, "band_gap_with_spin_orbit_eV": 0.0, "states_at_fermi_level_with_spin_orbit_per_eV_per_atom": 0.28, "dimensions_of_bonding": 3, "is_polar": false, "nearest_neighbours_Å": {"Au–Al": 2.5, "Au–Au": 2.79, "Ca–Au": 3.02}, "neighbours": {"Ca": "11 Au at 3.02 to 3.35 Å and 2 Al at 3.44 Å", "Au1": "8 Au (2 at 2.90, 4 at 2.95 and 2 at 3.30 Å) and 4 Ca at 3.23 Å [cuboctahedron]", "Au2": "1 Al at 2.62 Å, 8 Au (4 at 2.95 and 4 at 3.03 Å) and 3 Ca (1 at 3.02 and 2 at 3.35 Å) [cuboctahedron]", "Au3": "3 Al (1 at 2.50 and 2 at 2.71 Å), 4 Au (1 at 2.79, 1 at 2.90 and 2 at 3.03 Å) and 2 Ca at 3.05 Å", "Al": "7 Au (2 at 2.50, 1 at 2.62 and 4 at 2.71 Å) and 2 Ca at 3.44 Å"}, "shortest_distances_of_other_pairs_Å": {"Al–Al": 3.98}, "lowest_mixture_of_other_formulas": [{"formula": "Ca2Au9Al3", "space_group": "C2/c", "share_of_atoms": 0.778, "formation_energy_eV_per_atom": -0.598, "structure_is_from": "Alexandria"}, {"formula": "Ca2Au7", "space_group": "Cmcm", "share_of_atoms": 0.167, "formation_energy_eV_per_atom": -0.571, "structure_is_by_analogy": true}, {"formula": "CaAu2", "space_group": "Imma", "share_of_atoms": 0.056, "formation_energy_eV_per_atom": -0.763, "structure_is_from": "the Materials Project"}], "energy_above_that_mixture_meV_per_atom": 80}, "structure": {"cell": {"a": 4.231, "b": 16.697, "c": 6.606}, "sites": [["Ca", "4c", 0, 0.3926, 0.25], ["Au", "4a", 0, 0, 0], ["Au", "4c", 0, 0.5732, 0.25], ["Au", "8f", 0, 0.1729, 0.0385], ["Al", "4c", 0, 0.7301, 0.25]], "relaxed_in": "r²SCAN", "before_relaxation": {"source": "a calculated one from the Alexandria database", "space_group": "Cmcm", "cell": {"a": 4.329, "b": 16.772, "c": 6.604}, "sites": [["Ca", "4c", 0, 0.3906, 0.25], ["Au", "4a", 0, 0, 0], ["Au", "4c", 0, 0.5716, 0.25], ["Au", "8f", 0, 0.1738, 0.0363], ["Al", "4c", 0, 0.7271, 0.25]]}}, "notes_on_the_results": {"notes": ["No lower state came from starting with parallel spins."]}, "run_times": {"relaxation_and_ground_state": ["The learned potential PET-MAD, first guess at the structure, which DFT may not use (12 atoms): 18 s on 4 vCPUs (AMD EPYC).", "r²SCAN single point, 5 runs (12 atoms): from 9 s (162 k-points, light settings) to 55 s (360 k-points) on 4 vCPUs, summing to 2.2 min.", "r²SCAN relaxation, 2 runs (12 atoms): 13 s (360 k-points, 6 steps) and 16 s (162 k-points, 8 steps) on 16 vCPUs (AMD EPYC).", "r²SCAN single point with band energies (12 atoms, 200 k-points, bands at 186 k-points): 27 s on 16 vCPUs (Intel Xeon).", "r²SCAN single point with density of states (12 atoms, 135 k-points, 1,080-point k-mesh for the density of states): 15 s on 16 vCPUs (Intel Xeon).", "r²SCAN+SOC single point with density of states (12 atoms, 135 k-points, 1,080-point k-mesh for the density of states): 67 s on 16 vCPUs (Intel Xeon).", "Together these used 47 vCPU-minutes."]}}